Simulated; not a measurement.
{"formula": "YIr2Ga2", "space_group": "I4/mmm", "property": "plasma frequency and Fermi velocity", "method": {"name": "r²SCAN", "program": "The DFT code and BoltzTraP2 26.3.1", "known_error": "In our tests on 28 metals, its plasma frequencies missed the measured ones by 13% in the median and were mostly too high, most of all in the magnets Fe and FeSn, at 1.7 and 2.6 times the measured."}, "notes": ["BoltzTraP2 interpolated the bands from 210 irreducible k-points. The sums over the Fermi surface are at 300 K, without spin–orbit coupling. The plasma frequency is Drude's, unscreened. All electrons are taken to have one mean free path λ, which isn't calculated. Correlations that make electrons heavier are left out."], "caution": "The crystal's structure or ground state is in some doubt; see the notes after the results.", "structure": {"cell": {"a": 4.027, "c": 11.161}, "sites": [["Y", "2a", 0, 0, 0], ["Ir", "4e", 0, 0, 0.3868], ["Ga", "4d", 0, 0.5, 0.25]], "relaxed_in": "r²SCAN", "starting_structure": "a calculated one from the Alexandria database"}, "values": {"plasma_frequency_eV": 5.4, "rms_fermi_velocity_1e5_m_per_s": 5.66, "resistivity_times_mean_free_path_1e-16_ohm_m2": 10.1, "lowest_plasma_frequency_eV": 4.99, "highest_plasma_frequency_eV": 5.59, "resistivity_times_mean_free_path_along_best_axis_1e-16_ohm_m2": 9.51, "resistivity_times_mean_free_path_along_worst_axis_1e-16_ohm_m2": 11.4}, "ground_state": {"method": "r²SCAN", "program": "dft", "energy_above_hull_meV_per_atom": 90, "magnetic_order": "none"}, "notes_on_the_results": {"notes": ["The plasma frequency is 5.59 eV in the ab plane and 4.99 along c, with a root mean square of 5.40. On their own k-mesh, these sums have 0.63 states per eV and atom at the Fermi level.", "The resistivity times λ is 9.51 × 10⁻¹⁶ Ω m² in the ab plane and 11.4 along c, with a harmonic mean of 10.1.", "The remaining notes are on the crystal's structure and ground state.", "Another structure of this formula, one from OQMD in space group P4/nmm, lies 85 meV per atom below the crystal."]}, "run_times": {"this_property": ["r²SCAN single point with band energies, 3 runs (5 atoms, 512 k-points): from 12 s (bands at 89 k-points) to 24 s (bands at 320 k-points) on 4 vCPUs (Intel Xeon), summing to 53 s.", "BoltzTraP2, band interpolation and Boltzmann transport, 2 runs (5 atoms, 5 bands): 7 s (89 irreducible k-points) and 7 s (210 irreducible k-points) on 4 vCPUs (AMD EPYC).", "Together these used 4.5 vCPU-minutes."]}}